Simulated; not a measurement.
{"formula": "BaSr5Mg4", "space_group": "P4/mmm", "property": "plasma frequency and Fermi velocity", "method": {"name": "r²SCAN", "program": "The DFT code and BoltzTraP2 26.3.1", "known_error": "In our tests on 28 metals, its plasma frequencies missed the measured ones by 13% in the median and were mostly too high, most of all in the magnets Fe and FeSn, at 1.7 and 2.6 times the measured."}, "notes": ["BoltzTraP2 interpolated the bands from 366 irreducible k-points. The sums over the Fermi surface are at 300 K, without spin–orbit coupling. The plasma frequency is Drude's, unscreened. All electrons are taken to have one mean free path λ, which isn't calculated. Correlations that make electrons heavier are left out.", "These are the figures of the magnetic order that is given, and can change much with that order."], "caution": "The crystal's structure or ground state is in some doubt; see the notes after the results.", "values": {"plasma_frequency_eV": 3.34, "rms_fermi_velocity_1e5_m_per_s": 4.73, "resistivity_times_mean_free_path_1e-16_ohm_m2": 22.8, "lowest_plasma_frequency_eV": 2.12, "highest_plasma_frequency_eV": 3.81, "resistivity_times_mean_free_path_along_best_axis_1e-16_ohm_m2": 17.5, "resistivity_times_mean_free_path_along_worst_axis_1e-16_ohm_m2": 57.3}, "structure": {"cell": {"a": 4.218, "c": 23.566}, "sites": [["Ba", "1a", 0, 0, 0], ["Sr", "1d", 0.5, 0.5, 0.5], ["Sr", "2h", 0.5, 0.5, 0.1459], ["Sr", "2h", 0.5, 0.5, 0.323], ["Mg", "2g", 0, 0, 0.2352], ["Mg", "2g", 0, 0, 0.412]], "relaxed_in": "r²SCAN", "starting_structure": "a calculated one from the Alexandria database"}, "ground_state": {"method": "r²SCAN", "program": "dft", "energy_above_hull_meV_per_atom": 40, "magnetic_order": "ferrimagnetic", "kind_of_order_is_decided_in_this_method": false}, "notes_on_the_results": {"notes": ["The plasma frequency is 3.81 eV in the ab plane and 2.12 along c, with a root mean square of 3.34.", "The resistivity times λ is 17.5 × 10⁻¹⁶ Ω m² in the ab plane and 57.3 along c, with a harmonic mean of 22.8.", "The mean plasma frequency is 2.44 eV for the majority spin and 2.29 eV for the minority spin, which add in squares. In these sums the two spins have 0.42 and 0.38 states per eV and atom, with root-mean-square velocities of 4.76 and 4.69 × 10⁵ m/s. With one relaxation time, the current's spin polarisation is 6%, in favour of the majority spin.", "The remaining notes are on the crystal's structure and ground state.", "The magnetic order is undecided, since a rougher run with opposed spins, which are slight within the atomic spheres, ended near or below parallel spins and wasn't followed up. DFT often gives a metal weak moments that the real one lacks, so this one's may not be real."]}, "run_times": {"this_property": ["r²SCAN single point with band energies, 7 runs (10 atoms, 288 k-points, spin-polarised): from 29 s (bands at 36 k-points) to 72 s (bands at 320 k-points) on 16 vCPUs (AMD EPYC), summing to 5.8 min.", "BoltzTraP2, band interpolation and Boltzmann transport, 4 runs (10 atoms): from 5 s (20 bands, 36 irreducible k-points) to 7 s (22 bands, 366 irreducible k-points) on 4 vCPUs (AMD EPYC), summing to 24 s.", "Together these used 94 vCPU-minutes."]}}